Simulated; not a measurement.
{"formula": "CsTlZrCl6", "space_group": "P-31c", "property": "orbital make-up of the electronic states", "method": {"name": "r²SCAN+rVV10, with Löwdin's projections of the states", "program": "our DFT code", "known_error": "In our tests on 61 crystals, our DFT code and VASP agreed within 0.05 eV on a centre and 1 point on a share nine times in ten, but another choice of orbitals often changes a share by 10 to 60% of itself, and typically moves a centre by 0.1 eV, or by 0.3 for an early metal's d and 0.7 for a metal's p."}, "notes": ["Our DFT code projects the states on free atoms' orbitals, made orthogonal by Löwdin's method, and our own script averages over energy, so counts and shares are approximate.", "A shell's centre is the mean energy of the middle 80% of its filled states, over all its element's atoms, and its marks are the means around their 10% and 90% points. Its count includes its share of the bonds, so a formally empty shell has one too.", "Energies are from the valence-band top, and states are counted down to −17 eV. A shell may have gaps between its marks, so its centre is a mean and needn't be a level. Weight in a distant band can pull a mark far out, and the centre too.", "The shares of the highest filled and the lowest empty state are means over any states that are degenerate with them. Those within 0.3 eV can differ, since a flatter band nearby can outweigh that state.", "The rest of the states lies in shells that aren't named, such as most elements' outer s, or in no orbital, as between the atoms. Most metals' empty p shells aren't projected on, so their neighbours' counts and shares take in part of that weight.", "The empty d shell of Cs isn't projected on, so the other atoms' shares take in part of that weight.", "These states are calculated without spin–orbit coupling, which would split Cs 5p and Tl 6p.", "The remaining notes are on the crystal's structure and ground state.", "The gap of a halide in r²SCAN+rVV10 is typically 25 to 35% too narrow, by our tests."], "structure": {"cell": {"a": 7.767, "c": 12.151}, "sites": [["Cs", "2b", 0, 0, 0], ["Tl", "2c", "1/3", "2/3", 0.25], ["Zr", "2d", "2/3", "1/3", 0.25], ["Cl", "12i", 0.0663, 0.4134, 0.6323]], "relaxed_in": "r²SCAN+rVV10", "starting_structure": "a calculated one from the Alexandria database"}, "values": {"filled_shells": {"Cs 5p": {"electrons_per_atom": 6.0, "centre_eV": -6.16, "lower_mark_eV": -6.2, "upper_mark_eV": -5.8}, "Tl 6s": {"electrons_per_atom": 2.0, "centre_eV": -2.53, "lower_mark_eV": -3.8, "upper_mark_eV": 0.0}, "Tl 6p": {"electrons_per_atom": 0.7, "centre_eV": null, "lower_mark_eV": null, "upper_mark_eV": -0.9}, "Zr 4d": {"electrons_per_atom": 2.4, "centre_eV": null, "lower_mark_eV": null, "upper_mark_eV": -1.7}, "Cl 3p": {"electrons_per_atom": 5.5, "centre_eV": -1.52, "lower_mark_eV": -2.8, "upper_mark_eV": -0.5}}, "shares_within_0.3_eV_of_the_valence_band_top_percent": {"Cl 3p": 66, "Tl 6s": 30, "Zr 4d": 3, "the rest": 2}, "shares_within_0.3_eV_of_the_conduction_band_bottom_percent": {"Zr 4d": 77, "Cl 3p": 16, "Tl 6p": 3, "the rest": 4}, "shares_of_the_highest_filled_state_percent": {"Cl 3p": 67, "Tl 6s": 30, "Zr 4d": 2, "the rest": 1}, "shares_of_the_lowest_empty_state_percent": {"Zr 4d": 78, "Cl 3p": 12, "Tl 6p": 5, "the rest": 5}}, "ground_state": {"method": "r²SCAN+rVV10", "program": "our DFT code", "energy_above_hull_meV_per_atom": 86, "magnetic_order": "none"}, "notes_on_the_results": {"notes": ["Part of Tl 6p lies far down, among the s bands, which pull its lower mark down to −13.8 eV, and can pull its centre too, which comes out at −4.35 eV, so neither is given as a value.", "Part of Zr 4d lies far down, among the s bands, which pull its lower mark down to −11.9 eV, and can pull its centre too, which comes out at −3.21 eV, so neither is given as a value.", "The highest energy at which Cs 5p holds most of the states is −6.13 eV, and the next band begins 2.20 eV above that."]}, "run_times": {"this_property": ["Our DFT code, r²SCAN+rVV10 single point with density of states (18 atoms, 48 k-points, 405-point k-mesh for the density of states): 22 s on 16 vCPUs (AMD EPYC)."]}}